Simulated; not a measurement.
{"formula": "Ta3Cr8In", "space_group": "P3m1", "property": "orbital make-up of the electronic states", "method": {"name": "r²SCAN, with Löwdin's projections of the states", "program": "our DFT code", "known_error": "In our tests on 61 crystals, our DFT code and VASP agreed within 0.05 eV on a centre and 1 point on a share nine times in ten, but another choice of orbitals often changes a share by 10 to 60% of itself, and typically moves a centre by 0.1 eV, or by 0.3 for an early metal's d and 0.7 for a metal's p."}, "notes": ["Our DFT code projects the states on free atoms' orbitals, made orthogonal by Löwdin's method, and our own script averages over energy, so counts and shares are approximate.", "A shell's centre is the mean energy of the middle 80% of its filled states, over all its element's atoms, and its marks are the means around their 10% and 90% points. Its count includes its share of the bonds, so a formally empty shell has one too.", "Energies are from the Fermi level, and states are counted down to −17 eV. A shell may have gaps between its marks, so its centre is a mean and needn't be a level. Weight in a distant band can pull a mark far out, and the centre too.", "Densities of states are of both spins, and are converged to about 5%, except beside narrow peaks and in dips. Those at the Fermi level are averaged over about 0.1 eV, so beside a steep edge they take in its tail.", "The rest of the states lies in shells that aren't named, such as most elements' outer s, or in no orbital, as between the atoms. Most metals' empty p shells aren't projected on, so their neighbours' counts and shares take in part of that weight.", "These states are calculated without spin–orbit coupling, which would split In 5p and Ta 5d.", "The remaining notes are on the crystal's structure and ground state.", "r²SCAN puts the magnetic metals Cr, Fe and Co too low in energy beside many of their compounds, so one that has been made can seem unstable, most of all where that element is among its competing phases."], "structure": {"cell": {"a": 4.874, "c": 8.023}, "sites": [["Ta", "1a", 0, 0, 0], ["Ta", "1a", 0, 0, 0.3756], ["Ta", "1b", "1/3", "2/3", 0.4955], ["Cr", "1c", "2/3", "1/3", 0.4378], ["Cr", "1c", "2/3", "1/3", 0.9391], ["Cr", "3d", 0.4969, 0.5031, 0.1893], ["Cr", "3d", 0.8358, 0.1642, 0.6842], ["In", "1b", "1/3", "2/3", 0.8728]], "relaxed_in": "r²SCAN", "starting_structure": "a guess, made by putting other elements into a known structure and scaling its cell"}, "values": {"filled_shells": {"Ta 5d": {"electrons_per_atom": 3.9, "centre_eV": -2.28, "lower_mark_eV": -4.3, "upper_mark_eV": -0.7}, "Cr 3d": {"electrons_per_atom": 5.2, "centre_eV": -1.93, "lower_mark_eV": -3.8, "upper_mark_eV": -0.5}, "In 5s": {"electrons_per_atom": 1.0, "centre_eV": -7.04, "lower_mark_eV": -8.4, "upper_mark_eV": -3.3}, "In 5p": {"electrons_per_atom": 2.4, "centre_eV": -3.44, "lower_mark_eV": -5.6, "upper_mark_eV": -1.3}}, "states_at_the_fermi_level_per_eV_per_atom": 0.55, "mean_states_per_eV_per_atom_in_ranges_from_the_fermi_level": {"−1.5 to 0 eV": 1.1, "−0.3 to 0 eV": 0.7, "0 to 0.3 eV": 0.56, "0 to 1.5 eV": 1.05}, "shares_at_the_fermi_level_percent": {"Cr 3d": 77, "Ta 5d": 14, "In 5p": 1, "the rest": 8}, "states_at_the_fermi_level_per_eV_per_atom_of_its_element": {"Ta 5d": 0.3, "Cr 3d": 0.64, "In 5s": 0.018, "In 5p": 0.064}}, "ground_state": {"method": "r²SCAN", "program": "our DFT code", "energy_above_hull_meV_per_atom": 163, "magnetic_order": "none"}, "notes_on_the_results": {"notes": ["Within 1.5 eV of the Fermi level the density of states, per eV and atom and averaged over about 0.1 eV, is highest (2.01) at the lower end of that range. Within 1.5 eV of the Fermi level it is lowest (0.51) at +0.10 eV."]}, "run_times": {"this_property": ["Our DFT code, r²SCAN single point with density of states (12 atoms, 405 k-points, 2,048-point k-mesh for the density of states): 50 s on 16 vCPUs (AMD EPYC)."]}}